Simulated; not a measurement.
{"formula": "WSi2", "space_group": "P6_222", "property": "Raman spectrum", "method": {"name": "harmonic modes at Γ, from force constants, Born charges and Raman tensors by perturbation theory in r²SCAN, with Placzek's formula for a powder's areas at 532 nm and 300 K, off resonance", "program": "The DFT code, with our own scripts for the modes, their symmetries and their areas", "known_error": "In our tests on 40 insulators, half of 110 measured Raman lines were met within 1.4%, and nine in ten within 7%."}, "notes": ["Strongest means of largest area. Widths aren't calculated, and a narrow line may stand taller.", "Only a few kinds of bond are examined in naming a mode's motion, so it may also stretch others.", "The values leave out spin–orbit coupling.", "The remaining notes are on the crystal's structure and ground state.", "A real form can lie above another if it is made at high pressure or temperature. DFT can also misrank two forms, as r²SCAN puts rutile above anatase, and hcp Co above bcc.", "In an intermetallic compound, boride, carbide or silicide of a transition metal, the gap in r²SCAN can be too wide as well as too narrow."], "caution": "Some of these results are doubtful; see the notes after them.", "structure": {"cell": {"a": 4.58, "c": 6.609}, "sites": [["W", "3c", 0.5, 0, 0], ["Si", "6i", 0.1636, 0.3272, 0]], "relaxed_in": "r²SCAN", "starting_structure": "a calculated one from the Materials Project"}, "values": {"lines_allowed_by_symmetry": 9, "strongest_line_cm-1": null, "strongest_line_percent_of_area": null, "strongest_line_efficiency_1e-9_per_cm_per_sr": null, "total_efficiency_1e-9_per_cm_per_sr": null, "lines": [{"frequency_cm-1": 163, "symmetry": "E1", "area_percent_of_strongest": null, "kinetic_energy_and_motion": "W 92%"}, {"frequency_cm-1": 200, "symmetry": "E2", "area_percent_of_strongest": null, "kinetic_energy_and_motion": "W 97%"}, {"frequency_cm-1": 232, "symmetry": "E1", "area_percent_of_strongest": null, "kinetic_energy_and_motion": "Si 85%"}, {"frequency_cm-1": 284, "symmetry": "E1", "area_percent_of_strongest": null, "kinetic_energy_and_motion": "Si 93%; stretches W–Si"}, {"frequency_cm-1": 350, "symmetry": "E2", "area_percent_of_strongest": null, "kinetic_energy_and_motion": "Si 97%; stretches Si–Si and W–Si"}, {"frequency_cm-1": 356, "symmetry": "E1", "area_percent_of_strongest": null, "kinetic_energy_and_motion": "Si 90%; stretches W–Si"}, {"frequency_cm-1": 406, "symmetry": "E2", "area_percent_of_strongest": null, "kinetic_energy_and_motion": "Si 99%; stretches Si–Si and W–Si"}, {"frequency_cm-1": 415, "symmetry": "A1", "area_percent_of_strongest": null, "kinetic_energy_and_motion": "Si 100%; stretches Si–Si and W–Si"}, {"frequency_cm-1": 422, "symmetry": "E2", "area_percent_of_strongest": null, "kinetic_energy_and_motion": "Si 100%; stretches W–Si"}], "optical_modes_by_where_symmetry_allows_them": {"Raman": "A1 + 4E2", "infrared": "2A2", "Raman and infrared": "4E1", "neither Raman nor infrared": "3B1 + 2B2"}, "mean_electronic_permittivity": 26.14}, "ground_state": {"method": "r²SCAN", "program": "dft", "energy_above_hull_meV_per_atom": 72, "magnetic_order": "none"}, "notes_on_the_results": {"notes": ["In r²SCAN the crystal has almost no gap, so any laser would be in resonance. So the lines' areas are unsettled, and nothing that rests on them counts as a value.", "By the unsettled areas, the line of largest area, at 163 cm⁻¹ and of symmetry E1, has an efficiency of 4784 × 10⁻⁹ per cm and steradian, and 49% of the area of all the transverse lines. Together, they have 9722 × 10⁻⁹ per cm and steradian.", "With a least direct gap of only 0.83 eV in r²SCAN, the Raman strengths are rough, and in our test a gap of 1.2 eV gave ZnO the wrong strongest line. They grow fast as a gap narrows, so any error in the gap shows in them, and a laser of 2.33 eV that is near the real gap, or above it, gives other strengths, by resonance.", "Polar modes are given at their transverse frequencies, with only the Raman area that is scattered within about 15 cm⁻¹ of those. Their longitudinal and oblique waves scatter at other frequencies, up to 438 cm⁻¹, and are left out of the lines, the total and the shares.", "A separate calculation of its harmonic spectrum, by frozen waves, found no imaginary mode at its own wavevectors.", "The remaining notes are on the crystal's structure and ground state.", "The crystal lies 72 meV per atom above another structure of this formula, a measured one (COD 1532195) in space group I4/mmm."]}, "run_times": {"this_property": ["r²SCAN DFPT Γ-point phonons, permittivity and Born charges with their ground state (9 atoms, 245 k-points, 700-point k-mesh for the density and further k-points of its own for the field's response): 25 s on 16 vCPUs (AMD EPYC).", "r²SCAN DFPT Raman tensors and χ⁽²⁾ with their ground state (9 atoms, 100 k-points, 1,152-point k-mesh for the density and further k-points of its own for the field's response): 2.5 min on 16 vCPUs (AMD EPYC).", "Together these used 47 vCPU-minutes."]}}